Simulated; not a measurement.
{"formula": "PbNiF6", "space_group": "R-3", "property": "surface energy and band edges", "of": {"face": "(0 1 -1 2)", "termination": "F, with 2 F at 1.37 Å beneath it as cut"}, "method": {"name": "r²SCAN+U (U = 2.4 eV on Ni) on a slab, with HSE06 for the band edges that are marked so", "program": "dft", "known_error": "Magnets with a gap are untested, and on ten faces of other crystals ionisation energies were on average 0.8 eV too low in r²SCAN and 0.4 eV off in HSE06, and up to 1.7 and 1.1 too low. No slab in those tests had a U."}, "notes": ["The slab was started in the crystal's magnetic order, and no other was tried at the face.", "The band edges are the crystal's own, and leave out the face's states in the gap.", "The moments are sizes, for each element's outermost atoms, however deep those lie. Each is within a sphere whose radius is about 0.4 of its atom's shortest bond, so a change in that bond at the face changes the value by that alone.", "The cut isn't flat, but goes round some atoms.", "The cut breaks 7.0 Ni–F (1.99 Å) bonds per nm², for the two new faces together.", "With a U, the d or f electrons at a face may have several states, and no other was sought.", "The slab is bare and stoichiometric. A learned potential (PET-OMat) chose its cut and starting positions, from which r²SCAN+U relaxed it, with its middle held. A reconstruction may have been missed.", "The remaining notes are on the crystal's structure and ground state.", "In our tests on five chlorides and bromides, the gap in r²SCAN with a U was up to 1.5 eV too narrow. We have tested no fluoride, whose gap may be several eV too narrow.", "r²SCAN+U can choose the wrong magnetic order, or give one to a crystal that really has none."], "values": {"surface_energy_J_per_m2": 0.46, "ionisation_energy_eV": 9.76, "electron_affinity_eV": 7.46, "ionisation_energy_hse06_eV": 10.34, "electron_affinity_hse06_eV": 7.2, "gap_at_face_eV": 2.04, "filled_surface_states_above_valence_top_eV": 0.25, "tensile_surface_stress_averaged_over_directions_N_per_m": 0.1, "outer_atoms_move_out_from_slab_middle_A": {"F": 0.0}, "moment_within_spheres_of_topmost_atoms_μB": {"Ni": 1.72}, "their_moment_within_spheres_in_the_crystal_μB": {"Ni": 1.75}}, "structure": {"cell": {"a": 5.115, "c": 14.218}, "sites": [["Pb", "3a", 0, 0, 0], ["Ni", "3b", 0, 0, 0.5], ["F", "18f", 0.0096, 0.3573, 0.2485]], "relaxed_in": "r²SCAN+U (U = 2.4 eV on Ni)", "starting_structure": "a measured one from the Crystallography Open Database", "slab": {"atoms": 48, "thickness_A": 22.6, "surface_cell": {"a": 5.12, "b": 5.58, "gamma": 90.0}}}, "ground_state": {"method": "r²SCAN+U", "program": "dft", "energy_above_hull_meV_per_atom": 0, "magnetic_order": "antiferromagnetic"}, "notes_on_the_results": {"notes": ["The values leave out spin–orbit coupling, which takes the crystal's gap from 2.29 to 2.29 eV, and can move both band edges."]}, "run_times": {"this_property": ["The learned potential PET-OMat, first guess at the structure, which DFT may not use (16 atoms): 15 s on 4 vCPUs (Intel Xeon).", "The learned potential PET-OMat, screening and relaxations of candidate slabs, 3 runs (at most 96 atoms): from 2.2 min (1 face) to 10 min (14 faces) on 16 vCPUs (AMD EPYC), summing to 15 min.", "r²SCAN+U relaxation in a fixed cell (32 atoms, 12 k-points, spin-polarised, cell with vacuum, 5 steps): 2.2 min on 4 vCPUs (Intel Xeon 6975P-C).", "r²SCAN+U relaxation in a fixed cell, 4 runs (spin-polarised, cell with vacuum): from 2.1 min (48 atoms, 12 k-points, 7 steps) to 3.6 min (96 atoms, 4 k-points, 7 steps) on 16 vCPUs, summing to 11 min.", "r²SCAN+U relaxation in a fixed cell (48 atoms, 8 k-points, spin-polarised, cell with vacuum, 6 steps): 6 s on one H100 GPU.", "r²SCAN+U single point, 4 runs (spin-polarised): from 22 s (16 atoms, 72 k-points) to 2.6 min (48 atoms, 12 k-points, cell with vacuum) on 4 vCPUs (Intel Xeon), summing to 4.7 min.", "r²SCAN+U single point, 8 runs (spin-polarised): from 16 s (32 atoms, 24 k-points) to 6.1 min (160 atoms, 4 k-points, cell with vacuum) on 16 vCPUs (Intel Xeon), summing to 16 min.", "r²SCAN+U single point with band energies, 3 runs (spin-polarised, cell with vacuum): from 3.1 min (48 atoms, 16 k-points, bands at 38 k-points) to 12 min (160 atoms, 4 k-points, bands at 14 k-points) on 16 vCPUs (Intel Xeon), summing to 20 min.", "r²SCAN+U single point with band energies (16 atoms, 32 k-points, bands at 1 k-point, spin-polarised): 25 s on 4 vCPUs (Intel Xeon).", "HSE06 single point (16 atoms, 32 k-points, spin-polarised): 30 s on 16 vCPUs (AMD EPYC).", "HSE06 single point, 3 runs (spin-polarised, cell with vacuum): from 2.9 min (32 atoms, 9 k-points) to 15 min (96 atoms, 4 k-points) on 16 vCPUs (Intel Xeon), summing to 21 min.", "Together these used 23 vCPU-hours and 6 s of an H100.", "These runs were for 3 cuts of its faces together."]}}